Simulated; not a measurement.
{"fragment": "CH2", "formula": "CH2", "face": "TiSi(210)", "about": "Part of a network of reactions for the thermal atomic layer deposition of TiSi on itself. The slab was cut from the crystal at rev-vdW-DF2's lattice (a = 6.520, b = 3.632, c = 4.994 Å), and is 8.2 Å thick, with its lowest 56% of atoms held and Si outermost. In rev-vdW-DF2 it had the lowest surface energy of 38 endings of 9 low-index faces that aren't polar, each in its smallest cell, at chemical potentials midway between those of the film's equilibria with its two neighbouring solids. In rev-vdW-DF2's tests of this slab with Cl, CO and an adatom, a finer k-mesh than the energies' moved an energy of adsorption by up to 0.005 eV (0.3%), a wider cell (where the site was the same) by 0.006 eV (0.4%), and more held layers by 0.03 eV (1.6%), where the percentages are of those energies' mean size.", "method": "Plane-wave PAW DFT. rev-vdW-DF2 made the structures and vibrations, from starts that learned potentials proposed, and r²SCAN+rVV10, optB88-vdW and RPBE are single points on those structures. optB88-vdW is close kin to rev-vdW-DF2, so their agreement shows little, and RPBE has no dispersion, so it binds large fragments too weakly. A star marks what is adsorbed. Each fragment is alone in its cell on a clean face, where a film that grows is crowded and rough. Energies are electronic, with no zero-point energy unless they say so. The slab is Ti32Si32, with its lowest 36 atoms held, in a cell of 0.97 nm² by 22.5 Å, with a dipole correction. Its k-mesh is 2×2 shifted for structures and 3×3 shifted for energies, which are extrapolated from a Gaussian smearing of 0.2 eV. Each energy had a search for lower electronic states. rev-vdW-DF2's also tested for a magnet, and the other methods have spin only where it found one. Free molecules and solids were relaxed in rev-vdW-DF2 too, in cells and meshes of their own, and each method has one cutoff for them and the slab. Atoms count as bonded within 1.22 times the sum of their covalent radii plus 0.1 Å, and hollows of different stacking aren't told apart. Wavenumbers are with the slab held still, so by the reduced mass the stretch of a bond to one of its atoms is too low, by up to about half where that atom is much the lighter.", "search": "The learned potential PET-MAD relaxed 32 starts, which were made by docking it at random sites. It then tried 16 changes to the lowest. Another learned potential relaxed 96 more starts. DFT relaxed 2 of the proposed structures.", "known_errors": ["Against 9 binding energies of H, O and small molecules on Ru, Rh and Ir, derived from measurements, the mean absolute error was 0.33 eV (29% of the mean size) in rev-vdW-DF2, 0.49 (43%) in r²SCAN+rVV10, 0.33 (29%) in optB88-vdW and 0.29 (25%) in RPBE. In rev-vdW-DF2, all of them were too strong. RPBE's error is mostly that of NH₃ and two alkanes, which it binds too weakly or not at all. In rev-vdW-DF2, 7 differences between them of over 0.2 eV (0.61 on average) were 25% off, and 100% had the right sign. So rev-vdW-DF2 missed our pass mark (0.2 eV and 25%, with differences under 50% off and 85% right in sign). Trends between faces are barely tested. No measured case had a halogen, a precursor or a large ligand, or was on Mo or a compound.", "A random 75 early fragments were searched again, about three times as hard and from another seed. In rev-vdW-DF2 that found a state over 0.1 eV lower (3% of a mean formation energy) in 6 of them, by at most 0.8 eV. The larger ones among them had had about 50 to 65 starts on PET-MAD, where later ones have 112."], "formation_energy_eV": {"reaction": "CH4(g) → CH2* + H2(g)", "rev-vdW-DF2": 0.63, "r²SCAN+rVV10": 0.7, "optB88-vdW": 0.65, "RPBE": 1.15, "range": "0.52 eV, 66% of their mean size (0.07 eV without RPBE)", "signs": "agree"}, "in_rev-vdW-DF2": {"bonded": "C to 1 Si and 2 Ti", "bonds_to_the_slab_Å": {"C1–Si(s)": [1.89], "C1–Ti(s)": [2.18, 2.3]}, "own_bonds_Å": {"C1–H2": 1.12, "C1–H3": 1.11}, "bader_charge_e": -1.16, "bader_charges_e": {"C1": -1.22, "H2": 0.01, "H3": 0.05}, "work_function_eV": {"clean": 4.59, "with_it": 4.38}, "d_band_centre_of_the_bonded_atoms_when_clean_eV": 1.05, "largest_move_of_a_slab_atom_Å": 0.24, "wavenumbers_cm-1": "279 336 406 544 656 722 1309 2806 2895", "poses_and_their_eV_above_it_on_the_structures_mesh": [["C to 1 Si and 2 Ti", 0.0], ["C to 1 Si and 2 Ti; H to 1 Ti", 0.15]], "structure_Å": "C1 0.00 0.00 0.94; H2 -0.87 -0.06 1.64; H3 0.84 -0.51 1.46; Ti(s) 1.04 -1.09 -0.80; Ti(s) -1.71 0.16 -0.40; Si(s) 0.42 1.65 0.11"}, "run_times": ["a search for a fragment's poses with the learned potential PET-MAD (67 atoms): 128 s on 16 vCPUs (Intel Xeon).", "relaxations with a learned potential, and not DFT (67 atoms): 11 s on one shared H100.", "rev-vdW-DF2 relaxation of a slab, 3 runs (64 to 67 atoms): 52 to 103 s each on 16 vCPUs (AMD EPYC, Intel Xeon).", "rev-vdW-DF2 single point on a slab, with a search for lower electronic states, 3 runs (64 to 67 atoms): 15 to 281 s each on 16 vCPUs (AMD EPYC, Intel Xeon).", "r²SCAN+rVV10 single point on a slab, with a search for lower electronic states, 2 runs (64 to 67 atoms): 165 to 273 s each on 16 vCPUs (AMD EPYC, Intel Xeon).", "optB88-vdW single point on a slab, with a search for lower electronic states, 2 runs (64 to 67 atoms): 25 to 37 s each on 16 vCPUs (AMD EPYC, Intel Xeon).", "RPBE single point on a slab, with a search for lower electronic states, 2 runs (64 to 67 atoms): 24 to 58 s each on 16 vCPUs (AMD EPYC, Intel Xeon).", "rev-vdW-DF2 force constants of an adsorbate by finite differences in the DFT code (67 atoms): 200 s on 16 vCPUs (AMD EPYC)."]}